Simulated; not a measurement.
{"formula": "YbPtO3", "space_group": "Cmcm", "property": "relaxed structure and formation energy", "method": {"name": "r²SCAN", "program": "our DFT code", "known_error": "On oxides and halides in our tests, it missed measured formation enthalpies by 0.07 eV per atom and volumes by 1% on average. Its competing phases and elements may have used any of our builds. Put on one zero, their energies agreed within 0.13 meV per atom in nine of ten, but about one magnetic run in fifty ended in another state."}, "notes": ["A learned potential took the relaxation's first steps, and DFT finished it. No distortion of lower symmetry was looked for, except any that an order of spins or orbitals brings, so the crystal may be unstable against one.", "The values with spin–orbit coupling rest on a further run, with no atom moved and the spins started along c. All the others leave it out. In our tests on six compounds, our DFT code and VASP differed by 0.01 eV per atom on average in the coupling's effect on the formation energy.", "The hull is built from a list of measured and predicted phases of these elements, in the same method. Most of those were relaxed by a learned potential and then loosely by DFT, which in a few left the potential's cell as it was.", "In our tests the cohesive energies of 22 transition metals missed by 0.4 eV per atom on average, and a compound carries its elements' errors in proportion.", "The states at the Fermi level are averaged over about 0.1 eV.", "A label such as O1 counts that element's sites, in the structure's order.", "The formation energy is relative to fcc Yb, fcc Pt and O₂ molecules.", "r²SCAN binds trivalent Yb too weakly, by about 0.6 eV for each Yb atom beyond its usual error, and divalent YbCl₂ by 0.4, in our tests against measurement. It also puts Yb's filled 4f levels too high, which narrows the gap of a compound of divalent Yb or closes it.", "r²SCAN can give a metal moments that are too large, or that the real one lacks, and can choose the wrong order."], "caution": "Some of these results are doubtful; see the notes after them.", "structure": {"cell": {"a": 3.304, "b": 9.773, "c": 7.182}, "sites": [["Yb", "4c", 0, 0.2493, 0.25], ["Pt", "4a", 0, 0, 0], ["O", "4c", 0, 0.9081, 0.25], ["O", "8f", 0, 0.3658, 0.5471]], "relaxed_in": "r²SCAN", "before_relaxation": {"source": "a calculated one from the Alexandria database", "space_group": "Cmcm", "cell": {"a": 3.166, "b": 9.782, "c": 7.367}, "sites": [["Yb", "4c", 0, 0.248, 0.25], ["Pt", "4a", 0, 0, 0], ["O", "4c", 0, 0.9132, 0.25], ["O", "8f", 0, 0.3683, 0.5476]]}}, "values": {"formation_energy_eV_per_atom": -1.88, "energy_above_hull_meV_per_atom": 250, "cohesive_energy_eV_per_atom": 5.13, "band_gap_eV": 0.0, "states_at_fermi_level_per_eV_per_atom": 1.1, "unenhanced_sommerfeld_coefficient_mJ_per_K2_per_mol_of_atoms": 2.6, "density_g_per_cm3": 11.92, "volume_Å3_per_atom": 11.6, "magnetic_order": "antiferromagnetic", "kind_of_order_is_decided_in_this_method": true, "net_moment_μB_per_formula_unit": 0.0, "formation_energy_with_spin_orbit_eV_per_atom": -1.903, "band_gap_with_spin_orbit_eV": 0.0, "states_at_fermi_level_with_spin_orbit_per_eV_per_atom": 1.12, "dimensions_of_bonding": 3, "is_polar": false, "nearest_neighbours_Å": {"Pt–O": 2.01, "Yb–O": 2.27}, "neighbours": {"Yb": "8 O (2 at 2.27, 2 at 2.42 and 4 at 2.47 Å) and 2 Pt at 3.03 Å [1 more O at 3.33 Å]", "Pt": "6 O (2 at 2.01 and 4 at 2.14 Å) and 2 Yb at 3.03 Å [PtO₆ octahedron, angles 79 to 101°]", "O1": "2 Pt at 2.01 Å (127° apart) and 2 Yb at 2.27 Å", "O2": "2 Pt at 2.14 Å (101° apart) and 3 Yb (1 at 2.42 and 2 at 2.47 Å)"}, "shortest_distances_of_other_pairs_Å": {"Yb–Yb": 3.3, "Pt–Pt": 3.3}, "lowest_mixture_of_other_formulas": [{"formula": "Yb2Pt2O7", "space_group": "Fd-3m", "share_of_atoms": 0.825, "formation_energy_eV_per_atom": -2.056, "structure_is_by_analogy": true}, {"formula": "Yb2O3", "space_group": "Ia-3", "share_of_atoms": 0.125, "formation_energy_eV_per_atom": -3.469, "structure_is_from": "the Materials Project"}, {"formula": "Pt", "share_of_atoms": 0.05}], "energy_above_that_mixture_meV_per_atom": 250}, "notes_on_the_results": {"notes": ["Through its 8 O, Yb shares faces with 2 Yb, edges with 4 Yb and 6 Pt, and corners with 4 Pt. Through its 6 O, Pt shares edges with 6 Yb and 2 Pt, and corners with 4 Yb and 2 Pt (Pt–O–Pt 127°).", "Another structure of this formula, one built by analogy with a form of YbNiO₃, in space group Pnma, lies 22 meV per atom below the crystal. That structure has a formation energy of −1.902 eV per atom and 11.8 Å³ per atom, and is listed with 20 atoms in its primitive cell. On its own mesh of k-points, that structure's gap is zero in r²SCAN (a full calculation may find another magnetic order, and a gap that differs by about 1 eV).", "The relaxed crystal is itself among the listed phases, one built by analogy with a form of CaPtO₃.", "With an open 4f shell on Yb, the crystal may really have a gap: in our tests r²SCAN left none in NaYbS₂, to which HSE06 gave 2.2 eV."]}, "run_times": {"relaxation_and_ground_state": ["The learned potential PET-MAD, first guess at the structure, which DFT may not use (10 atoms): 12 s on 4 vCPUs (AMD EPYC).", "Our DFT code, r²SCAN single point, 11 runs: from 12 s (10 atoms, 162 k-points, light settings) to 75 s (20 atoms, 80 k-points, spin-polarised, light settings) on 4 vCPUs (Intel Xeon), summing to 6.5 min.", "Our DFT code, r²SCAN single point, 7 runs (spin-polarised): from 13 s to 49 s (both of those: 20 atoms, 96 k-points, light settings) on 16 vCPUs (Intel Xeon), summing to 2.8 min.", "Our DFT code, r²SCAN relaxation, 5 runs (spin-polarised): from 26 s (10 atoms, 800 k-points, 4 steps) to 62 s (20 atoms, 400 k-points, 5 steps) on 16 vCPUs (Intel Xeon), summing to 3.2 min.", "Our DFT code, r²SCAN single point (10 atoms, 162 k-points, spin-polarised, light settings): 4.3 min on 4 vCPUs (Intel Xeon).", "Our DFT code, r²SCAN single point with band energies (20 atoms, 400 k-points, bands at 198 k-points, spin-polarised): 70 s on 16 vCPUs (Intel Xeon).", "Our DFT code, r²SCAN single point with density of states (20 atoms, 108 k-points, 864-point k-mesh for the density of states, spin-polarised): 39 s on 16 vCPUs (Intel Xeon).", "Our DFT code, r²SCAN+SOC single point with density of states (20 atoms, 108 k-points, 864-point k-mesh for the density of states): 28 min on 16 vCPUs (Intel Xeon).", "Together these used 10 vCPU-hours."]}}